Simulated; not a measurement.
{"formula": "C7H2ClF3O2", "space_group": "P2_1/c", "property": "relaxed structure and formation energy", "method": {"name": "r²SCAN+rVV10", "program": "dft", "known_error": "On molecular and organic crystals with hydrogen in our tests, none with a Hubbard U, it put 14 formation energies 0.1 eV per atom below their measured enthalpies, and made volumes 5% too small, on average. Its competing phases and elements may have used any of our builds. Put on one zero, their energies agreed within 0.13 meV per atom in nine of ten, but about one magnetic run in fifty ended in another state."}, "notes": ["The hull is built from a list of measured and predicted phases of these elements, in the same method. Most of those were relaxed by a learned potential and then loosely by DFT, which in a few left the potential's cell as it was.", "The cohesive energy is relative to free atoms, and not to free molecules.", "An organic compound can lie far above the hull and still keep, since its bonds change only over high barriers.", "The groups are judged by their atoms' distances, and leave out bonds to metals.", "A label such as C1 counts that element's sites, in the structure's order.", "The formation energy is relative to graphite, H₂ molecules, O₂ molecules, Cl₂ molecules and F₂ molecules.", "Our list of phases has no other structure of this formula, so none was compared.", "In a crystal of molecules, the gap in r²SCAN+rVV10 was typically 35 to 45% narrower than by G₀W₀ in our tests."], "structure": {"cell": {"a": 4.306, "b": 13.509, "c": 12.211, "beta": 106}, "sites": [["C", "4e", 0.0848, 0.2349, 0.271], ["C", "4e", 0.1415, 0.1379, 0.2438], ["C", "4e", 0.168, 0.1874, 0.7126], ["C", "4e", 0.2845, 0.1181, 0.1572], ["C", "4e", 0.3151, 0.2049, 0.6255], ["C", "4e", 0.372, 0.1976, 0.099], ["C", "4e", 0.3987, 0.1167, 0.5673], ["H", "4e", 0.1198, 0.112, 0.7329], ["H", "4e", 0.3815, 0.5666, 0.0354], ["O", "4e", 0.31, 0.0342, 0.5885], ["O", "4e", 0.4287, 0.6328, 0.0041], ["Cl", "4e", 0.3463, -0.0014, 0.1228], ["F", "4e", 0.0527, 0.0644, 0.3003], ["F", "4e", 0.0588, 0.7504, 0.6462], ["F", "4e", 0.5117, 0.1765, 0.0173]], "relaxed_in": "r²SCAN+rVV10", "before_relaxation": {"source": "a measured one from the Crystallography Open Database", "space_group": "P2_1/c", "cell": {"a": 4.476, "b": 13.654, "c": 12.647, "beta": 103.4}, "sites": [["C", "4e", 0.0802, 0.2388, 0.2665], ["C", "4e", 0.1349, 0.1438, 0.2385], ["C", "4e", 0.1676, 0.1863, 0.7104], ["C", "4e", 0.2709, 0.1237, 0.1565], ["C", "4e", 0.3095, 0.2029, 0.6251], ["C", "4e", 0.3594, 0.2017, 0.0996], ["C", "4e", 0.3954, 0.1164, 0.5683], ["H", "4e", 0.1321, 0.1222, 0.7293], ["H", "4e", 0.4019, 0.5791, 0.0272], ["O", "4e", 0.3119, 0.0359, 0.5887], ["O", "4e", 0.4373, 0.6315, 0.0008], ["Cl", "4e", 0.3337, 0.0053, 0.1219], ["F", "4e", 0.0435, 0.07, 0.2946], ["F", "4e", 0.0629, 0.7473, 0.6519], ["F", "4e", 0.4998, 0.1802, 0.0199]]}}, "values": {"formation_energy_eV_per_atom": -0.691, "energy_above_hull_meV_per_atom": 233, "cohesive_energy_eV_per_atom": 5.25, "band_gap_eV": 3.12, "gap_is_direct": false, "least_direct_gap_eV": 3.49, "density_g_per_cm3": 2.05, "volume_Å3_per_atom": 11.38, "magnetic_order": "none", "covalent_groups_of_non_metals_per_formula_unit": {"C7H2ClF3O2": 1}, "dimensions_of_bonding": 0, "is_polar": false, "nearest_neighbours_Å": {"H–O": 1.01, "C–H": 1.08, "C–O": 1.23, "C–F": 1.32, "C–C": 1.37, "C–Cl": 1.71}, "neighbours": {"C1, C2 and C6": "1 F at 1.32 to 1.34 Å and 2 C at 1.37 to 1.40 Å", "C3": "1 H at 1.08 Å and 2 C at 1.37 and 1.40 Å (C–C–C 120°)", "C4": "2 C at 1.39 and 1.40 Å (119° apart) and 1 Cl at 1.71 Å", "C5": "3 C (1 at 1.39, 1 at 1.40 and 1 at 1.48 Å)", "C7": "2 O at 1.23 and 1.31 Å (124° apart) and 1 C at 1.48 Å", "H1": "1 C at 1.08 Å", "H2": "1 O at 1.01 Å, facing 1 O at 1.57 Å (O–H···O 178°)", "O1": "1 C at 1.23 Å", "O2": "1 H at 1.01 Å and 1 C at 1.31 Å", "Cl": "1 C at 1.71 Å", "F1, F2 and F3": "1 C at 1.32 to 1.34 Å"}, "lowest_mixture_of_other_formulas": [{"formula": "C", "share_of_atoms": 0.367}, {"formula": "CO2", "space_group": "Pa-3", "share_of_atoms": 0.2, "formation_energy_eV_per_atom": -1.384, "structure_is_from": "the Materials Project"}, {"formula": "CF4", "space_group": "C2/c", "share_of_atoms": 0.167, "formation_energy_eV_per_atom": -2.036, "structure_is_from": "the Materials Project"}, {"formula": "HCl", "space_group": "Cmc2_1", "share_of_atoms": 0.133, "formation_energy_eV_per_atom": -0.632, "structure_is_from": "the Materials Project"}, {"formula": "HF", "space_group": "Cmc2_1", "share_of_atoms": 0.133, "formation_energy_eV_per_atom": -1.678, "structure_is_from": "our own calculations"}], "energy_above_that_mixture_meV_per_atom": 233}, "measured": ["Measured at an unlisted temperature: a = 4.476 Å, b = 13.654 Å, c = 12.647 Å and β = 103.40° (Quan and Sun, Acta Crystallographica E, 2013; COD 2237144). The relaxed volume is 9.2% smaller. In the measured cell, the relaxed fractional coordinates put every atom but H within 0.11 Å of its measured place, and every H within 0.23 Å. A measured place of H is often rough, above all where it was found with X-rays, which hardly see H and put it too near the atom that it is bonded to."], "notes_on_the_results": {"notes": ["DFT reaches this structure both by itself and after a learned potential has taken the relaxation's first steps. No distortion of lower symmetry was looked for, except any that an order of spins or orbitals brings, so the crystal may be unstable against one.", "Its volume ends 9% smaller than in the measured structure from which it began. The calculation leaves out thermal and zero-point expansion.", "The strongest bonds, judged by their lengths, form separate C₇H₂O₂ClF₃ groups, and the shortest contact between those is H–O at 1.57 Å. Between atoms other than H it is O–O at 2.59 Å.", "No moments survive from a start with parallel spins.", "The band gap is indirect, from the zone-boundary point k = (0.5, 0, 0) to Γ. The least direct gap lies at Γ. Here k is in the reciprocal axes of the conventional cell."]}, "run_times": {"relaxation_and_ground_state": ["The learned potential PET-MAD, first guess at the structure, which DFT may not use (60 atoms): 27 s on 4 vCPUs (AMD EPYC).", "r²SCAN+rVV10 single point, 2 runs (60 atoms, 20 k-points, spin-polarised): 15 to 21 s each on 16 vCPUs.", "r²SCAN+rVV10 relaxation, 5 runs (60 atoms): from 9 s (20 k-points, 2 steps) to 84 s (20 k-points, 11 steps) on 16 vCPUs, summing to 2.6 min.", "r²SCAN+rVV10 single point with band energies, 3 runs (60 atoms, 20 k-points): from 20 s (bands at 10 k-points) to 52 s (bands at 45 k-points) on 16 vCPUs (Intel Xeon), summing to 94 s.", "Together these used 78 vCPU-minutes."]}}